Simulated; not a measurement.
{"formula": "CsRbRu2O8", "space_group": "C2/m", "property": "band gap", "method": {"name": "HSE06, without phonons or spin–orbit coupling", "program": "dft", "known_error": "In our one test on a magnet of a 4d or 5d metal HSE06's gap was about 2 eV wider than the measured one, and in 44 magnetic insulators of 3d metals it missed by 0.7 eV on average."}, "notes": ["Whether the gap is direct is judged in the zone of the magnetic cell, which is twice as large as the crystal's primitive cell and folds its bands.", "An atomic sphere holds only a third to three quarters of a 4d or 5d ion's spin.", "The remaining notes are on the crystal's structure and ground state.", "r²SCAN can choose the wrong magnetic order, or give one to a crystal that really has none."], "caution": "Some of these results are doubtful; see the notes after them.", "structure": {"cell": {"a": 10.639, "b": 6.052, "c": 8.061, "beta": 115.69}, "sites": [["Cs", "2a", 0, 0, 0], ["Rb", "2d", 0, 0.5, 0.5], ["Ru", "4i", 0.2358, 0, 0.7112], ["O", "4i", 0.1476, 0, 0.4733], ["O", "4i", 0.4146, 0, 0.7918], ["O", "8j", 0.1911, 0.2372, 0.7911]], "relaxed_in": "r²SCAN", "starting_structure": "a calculated one from the Alexandria database"}, "values": {"band_gap_eV": 1.57, "gap_type": "direct", "least_direct_gap_eV": 1.57, "sizes_of_the_largest_moments_within_atomic_spheres_μB": {"Ru": 0.38, "O": 0.1}}, "ground_state": {"method": "r²SCAN", "program": "dft", "energy_above_hull_meV_per_atom": 16, "band_gap_eV": 0.17, "magnetic_order": "antiferromagnetic"}, "notes_on_the_results": {"notes": ["HSE06 can hold up moments and open a false gap in a compound of a 4d or 5d metal that is really a metal, as many ruthenates and molybdates are.", "The remaining notes are on the crystal's structure and ground state.", "The ground state leaves out spin–orbit coupling, which is strong on Ru, and can change or remove the moments, and with them the order and any gap."]}, "run_times": {"this_property": ["HSE06 single point with band energies, 2 runs (24 atoms, 16 k-points, spin-polarised): 70 s (bands at 5 k-points) and 92 s (bands at 7 k-points) on 16 vCPUs (Intel Xeon)."]}}